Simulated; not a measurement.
{"formula": "Li7Cu6O12", "space_group": "P-1", "property": "Bader charges", "method": {"name": "r²SCAN, with Bader's analysis of the density", "program": "our DFT code", "known_error": "In our tests on over 100 crystals, our DFT code's and VASP's mean charges of an element differed by 0.01 e in the median, and by about 0.3 e at most, in perchlorates, where our DFT code's match a calculation with all the electrons."}, "notes": ["Sites are numbered by element in the order of the structure's list, and are given only where an element's atoms differ by 0.05 e or more.", "A Bader charge is not an oxidation state: in a salt it's usually smaller, and in an alloy it also counts how the atoms share the space.", "Our own script averages the atoms' charges, and gives any maximum of the density on a bond between two like atoms of a non-metal or metalloid to those atoms.", "Electrons between the atoms, as in an electride, count as an atom's unless the density has a maximum there.", "The remaining notes are on the crystal's structure and ground state.", "Without a U, r²SCAN can turn an insulating oxide or halide with moments into a metal.", "r²SCAN can give a metal moments that are too large, or that the real one lacks, and can choose the wrong order."], "caution": "The crystal's structure or ground state is in some doubt; see the notes after the results.", "values": {"mean_charges_e": {"Li": 0.9, "Cu": 1.24, "O": -1.14}, "charges_of_unlike_sites_e": {"Cu1": 1.21, "Cu2": 1.26, "Cu3": 1.24, "O1": -1.09, "O2": -1.17, "O3": -1.15, "O4": -1.15, "O5": -1.19, "O6": -1.11}, "mean_basin_volumes_Å3": {"Li": 3.0, "Cu": 10.2, "O": 14.3}}, "structure": {"cell": {"a": 5.182, "b": 6.857, "c": 7.97, "alpha": 108.04, "beta": 102.88, "gamma": 99.31}, "sites": [["Li", "1a", 0, 0, 0], ["Li", "2i", -0.0464, 0.0611, 0.3427], ["Li", "2i", 0.0339, 0.3434, 0.9142], ["Li", "2i", 0.0532, 0.4324, 0.6301], ["Cu", "2i", 0.4775, 0.7708, 0.851], ["Cu", "2i", 0.4988, 0.7295, 0.1786], ["Cu", "2i", 0.4934, 0.76, 0.5164], ["O", "2i", 0.2601, 0.6296, 0.2843], ["O", "2i", 0.2256, 0.7014, 0.6218], ["O", "2i", 0.2423, 0.639, 0.9544], ["O", "2i", 0.2421, 0.1935, 0.5976], ["O", "2i", 0.2613, 0.1573, 0.9222], ["O", "2i", 0.2811, 0.105, 0.2492]], "relaxed_in": "r²SCAN", "starting_structure": "a calculated one from the Materials Project"}, "ground_state": {"method": "r²SCAN", "program": "our DFT code", "energy_above_hull_meV_per_atom": 42, "magnetic_order": "ferromagnetic", "kind_of_order_is_decided_in_this_method": false}, "notes_on_the_results": {"notes": ["The remaining notes are on the crystal's structure and ground state.", "The crystal's relaxation moved far from the starting structure.", "The magnetic order is undecided, since the lowest states are too close to rank with confidence."]}, "run_times": {"this_property": ["Our DFT code, r²SCAN single point with Bader charges (25 atoms, 480 k-points, spin-polarised): 4.2 min on 16 vCPUs (Intel Xeon)."]}}